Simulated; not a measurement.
{"formula": "RbAgO", "space_group": "I4/mmm", "property": "orbital make-up of the electronic states", "method": {"name": "r²SCAN, with Löwdin's projections of the states", "program": "our DFT code", "known_error": "In our tests on 61 crystals, our DFT code and VASP agreed within 0.05 eV on a centre and 1 point on a share nine times in ten, but another choice of orbitals often changes a share by 10 to 60% of itself, and typically moves a centre by 0.1 eV, or by 0.3 for an early metal's d and 0.7 for a metal's p."}, "notes": ["Our DFT code projects the states on free atoms' orbitals, made orthogonal by Löwdin's method, and our own script averages over energy, so counts and shares are approximate.", "A shell's centre is the mean energy of the middle 80% of its filled states, over all its element's atoms, and its marks are the means around their 10% and 90% points. Its count includes its share of the bonds, so a formally empty shell has one too.", "What a shell has below the lowest energy that is counted, as in the 2s bands of N, O and F, is left out, so its count can be short.", "Energies are from the valence-band top, and states are counted down to −12 eV, or −17 for Rb 4p. A shell may have gaps between its marks, so its centre is a mean and needn't be a level. Weight in a distant band can pull a mark far out, and the centre too.", "The shares of the highest filled and the lowest empty state are means over any states that are degenerate with them. Those within 0.3 eV can differ, since a flatter band nearby can outweigh that state.", "These states are calculated without spin–orbit coupling, which would split Rb 4p.", "The remaining notes are on the crystal's structure and ground state.", "r²SCAN puts Cu's and Ag's filled d levels too high, so such a compound's gap is typically 0.8 to 1.5 eV too narrow, and can close."], "caution": "Some of these results are doubtful; see the notes after them.", "structure": {"cell": {"a": 10.043, "c": 5.794}, "sites": [["Rb", "8i", 0.3144, 0, 0], ["Ag", "8h", 0.3549, 0.3549, 0], ["O", "8j", 0.2111, 0.5, 0]], "relaxed_in": "r²SCAN", "starting_structure": "a measured one from the Crystallography Open Database"}, "values": {"filled_shells": {"Rb 4p": {"electrons_per_atom": 6.0, "centre_eV": -10.42, "lower_mark_eV": -10.7, "upper_mark_eV": -10.2}, "Ag 4d": {"electrons_per_atom": 9.7, "centre_eV": -3.3, "lower_mark_eV": -4.6, "upper_mark_eV": -1.5}, "O 2p": {"electrons_per_atom": 5.2, "centre_eV": -2.02, "lower_mark_eV": -4.7, "upper_mark_eV": -0.5}}, "shares_within_0.3_eV_of_the_valence_band_top_percent": {"O 2p": 72, "Ag 4d": 24, "the rest": 3}, "shares_within_0.3_eV_of_the_conduction_band_bottom_percent": {"O 2p": 13, "Ag 4d": 13, "the rest": 74}, "shares_of_the_highest_filled_state_percent": {"O 2p": 76, "Ag 4d": 22, "the rest": 2}, "shares_of_the_lowest_empty_state_percent": {"Ag 4d": 17, "O 2p": 10, "the rest": 73}}, "ground_state": {"method": "r²SCAN", "program": "our DFT code", "energy_above_hull_meV_per_atom": 0, "magnetic_order": "none"}, "notes_on_the_results": {"notes": ["The highest energy at which Rb 4p holds most of the states is −10.10 eV, and the next band begins 5.05 eV above that.", "The rest of the states lies in shells that aren't named, such as most elements' outer s, or in no orbital, as between the atoms. At the conduction-band bottom it is so large that the named shells are a poor description. Most metals' empty p shells aren't projected on, so their neighbours' counts and shares take in part of that weight."]}, "run_times": {"this_property": ["Our DFT code, r²SCAN single point with density of states (12 atoms, 5×5×5 k-mesh, 11×11×11 k-mesh for the density of states): 20 s on 16 vCPUs (AMD EPYC)."]}}